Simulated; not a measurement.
{"formula": "MoTe2", "space_group": "P-6m2", "property": "point defect", "of": {"defect": "Ta on Mo's site", "site": ["Mo", "2h", "1/3", "2/3", 0.3222]}, "method": {"name": "DD-RSH-CAM supercell at one k-point, with the atoms held where r²SCAN+rVV10 left them after a search in PBEsol, and corrected for its size", "program": "VASP 6.6.1, with our DFT code for the band gap and the permittivities, and pydefect 0.10.1 for the correction", "known_error": "Four deep acceptors' levels were 0.4 to 1.2 eV deeper than measured."}, "notes": ["Where Ta has a partly filled d or f shell, its levels are less sure, since its structures and spins are r²SCAN's, and a hybrid too can misplace such a shell.", "Only the nearest neighbours are listed, so longer bonds may be left out.", "The remaining notes are on the crystal's structure and ground state.", "Without spin–orbit coupling, a narrow gap in r²SCAN+rVV10 of a compound of Sb, Te, Hg or Tl can be too wide as well as too narrow."], "caution": "Some of these results are doubtful; see the notes after them.", "values": {"host_band_gap_eV": 1.23, "stable_charges": [0, -1], "further_charges_may_be_stable": true, "transition_levels": [{"charges": "0/-1", "above_valence_band_eV": 0.3, "below_conduction_band_eV": 0.94}]}, "structure": {"cell": {"a": 3.54, "c": 22.015}, "sites": [["Mo", "1a", 0, 0, 0], ["Mo", "2h", "1/3", "2/3", 0.3222], ["Te", "2g", 0, 0, 0.2406], ["Te", "2g", 0, 0, 0.4037], ["Te", "2h", "1/3", "2/3", 0.0815]], "relaxed_in": "r²SCAN+rVV10", "starting_structure": "a calculated one from the Alexandria database"}, "ground_state": {"method": "r²SCAN+rVV10", "program": "our DFT code", "energy_above_hull_meV_per_atom": 11, "magnetic_order": "none"}, "notes_on_the_results": {"notes": ["Charges from +1 to −1 were calculated, in a supercell of 81 atoms whose images lie 10.6 Å apart. There, at one mean-value k-point, away from Γ, VASP relaxed nine defect structures with PBEsol, and then, with r²SCAN+rVV10, the best at each charge that the defect held. A relaxation stops, often at its first step in the second functional, once it is predicted to gain under 4 meV more in the first or 8 meV in the second, and that gain is counted. One that runs out of steps may have up to 50 meV left. The size correction (after Kumagai and Oba) uses a static permittivity of 7.2 to 19.6 by axis. Of two sites it is on the one that is lowest at a charge of +1, by 0.07 eV in PBEsol. Its other charges were started only there, and on another site its levels may differ.", "VASP then ran DD-RSH-CAM on three of the defect's structures and on the perfect cell, with the atoms held. Those are the states that were stable in r²SCAN or might become so, and the hybrid hasn't tested any other charge. The valence-band top is the perfect cell's highest level, moved by r²SCAN's step from its k-point to the true top, and the gap of 1.2 eV is DD-RSH-CAM's by our DFT code. These values leave out spin–orbit coupling, which narrows the ground state's gap by 0.02 eV. DD-RSH-CAM's share of exact exchange falls from 100% at short range to 7% at long range, which is the inverse of the crystal's electronic permittivity, and is half way between at 0.4 Å. Where a band edge is made of d levels whose shell isn't full, DD-RSH-CAM's gap can be far too wide: by 1 to 3 eV in the monoxides from MnO to NiO (Liu et al., 2020, J. Phys.: Condens. Matter 32, 015502). In our tests it is 0.7 eV too wide in TiO₂, whose shell is empty, and in LiCoO₂, whose cobalt has no moment, it is 6.5 eV where HSE06 gives 4.2.", "A carrier is widely spread in the hybrid. In so small a cell its exchange with itself and the size correction then make its level too deep, so that isn't settled.", "A charge of +1 isn't counted, since its last carriers are probably the band's own, which only so small a cell holds near the defect.", "As the Fermi level rises through the gap, the defect's charge seems to go from +1 to 0, then −1. (+1/0) isn't settled, and came out 0.24 eV above the valence-band top and 0.99 eV below the conduction-band bottom. (0/−1) lies 0.30 eV above the valence-band top and 0.94 eV below the conduction-band bottom.", "Counting from the valence-band top, the study from r²SCAN+rVV10's energies, in HSE06's gap of 1.3 eV, has (0/−1) at 0.33 eV. That puts (0/−1) 0.94 eV below HSE06's conduction-band bottom.", "At a charge of +1, it has 6 Te at 2.73 to 2.77 Å, where Mo had 6 Te at 2.72 Å. At a charge of 0, with one unpaired electron and 71% of the atoms' spin on six Mo and one Ta, it has 6 Te at 2.74 to 2.77 Å, where Mo had 6 Te at 2.72 Å. At a charge of −1, it has 6 Te at 2.76 Å, where Mo had 6 Te at 2.72 Å.", "At a charge of +1 a carrier has a wide orbital, which in so small a cell gains up to 0.10 eV too much by exchange with itself, so it may be bound that much less.", "The remaining notes are on the crystal's structure and ground state.", "The crystal lies 11 meV per atom above another structure of this formula, a measured one (COD 9009147) in space group P6_3/mmc."]}, "run_times": {"this_property": ["Our DFT code, r²SCAN DFPT permittivity and Born charges with their ground state (9 atoms, 162 k-points, further k-points of its own for the field's response): 23 s on 16 vCPUs (AMD EPYC).", "Our DFT code, RPA@r²SCAN dielectric matrix at one q-point with its ground state (9 atoms, 9 k-points, 997 empty bands, 150 eV screening cutoff): 46 s on 16 vCPUs (AMD EPYC).", "Our DFT code, DD-RSH-CAM single point, 2 runs (9 atoms, 128 k-points): 79 to 94 s each on 16 vCPUs (AMD EPYC).", "Our DFT code, DD-RSH-CAM's screened stand-in single point with band energies (9 atoms, 128 k-points, bands at 3 k-points): 2.4 min on 16 vCPUs (AMD EPYC).", "Our DFT code, r²SCAN single point, 2 runs (9 atoms): 6 s (49 k-points) and 12 s (242 k-points) on 4 vCPUs (AMD EPYC).", "Our DFT code, r²SCAN single point with band energies, 3 runs (9 atoms): from 11 s (128 k-points, bands at 4 k-points) to 22 s (162 k-points, bands at 75 k-points) on 4 vCPUs (AMD EPYC), summing to 47 s.", "Our DFT code, HSE06 single point with band energies (9 atoms, 128 k-points, bands at 3 k-points): 1.9 min on 16 vCPUs (AMD EPYC).", "Our DFT code, HSE06 single point (9 atoms, 128 k-points): 57 s on 16 vCPUs (AMD EPYC).", "Our DFT code, r²SCAN DFPT Γ-point phonons, permittivity and Born charges with their ground state (9 atoms, 162 k-points, further k-points of its own for the field's response): 67 s on 16 vCPUs (AMD EPYC).", "pydefect, finite-size charge corrections, 14 runs: 2 to 6 s each on 4 vCPUs, summing to 51 s.", "Its runs, timed or not, include those on the perfect crystal, and the semilocal search for the defect's structures."]}}